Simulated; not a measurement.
{"property": "core-level binding energies and their shifts (XPS)", "surface": "bare Mo(110)", "species": "N2O (nitrous oxide), adsorbed whole. 2 of its N are each bonded to 3 Mo of the surface; its O is bonded to 1 Mo of the surface.", "series": ["Core levels after adsorption of oxidants on bare Mo(110), changing the oxidant", "Core levels after adsorption of N2O on the close-packed faces of bare metals, changing the metal", "Core levels after adsorption of N2O on the metals, nitrides and oxides that meet in selective deposition, changing the surface"], "slab": "The slab was cut from the bulk crystal, with 4 atomic layers. The lowest 2 are held at the bulk's places. Here its cell has 64 Mo, 2 N and O in all, on 1.12 nm², which makes 0.89 of the added species per nm².", "definition": "A binding energy is the energy that takes one electron out of that atom's core shell, with the other electrons relaxed and the nuclei held, as in the main line of an X-ray photoelectron spectrum (XPS). It counts from the Fermi level. For a shift from a gas, the clean face's work function is added. A shift is this line less the other, so that a positive one is a higher binding energy. Its initial-state part is the change in the depth of the shell's Kohn–Sham level without a hole, and its final-state part is the rest, which is negative where the hole is better screened. Satellites, multiplets and vibrations are left out.", "method": "Plane-wave PAW DFT in VASP 6.6.1, in r²SCAN, RPBE and PBEsol, all on that one structure, with a cutoff of 450 eV, real-space projectors, Gaussian smearing of 0.15 eV, a Γ-centred 3×3 mesh, and the Coulomb kernel cut off across the vacuum. The PAW files are Mo_sv, N_GW and O. Each energy is the difference of two self-consistent total energies, with and without the hole (ΔSCF). The hole is spherical and has no spin, and the rest of the core is frozen. The runs have no spin. The electron goes to the Fermi level. Our own classical correction, for a charge and its mirror image with the calculated dipole, takes out the repulsion of the hole's periodic images. Charges are Bader's, from critic2, and count the hole's own. They're only a rough guide to a shift, since a hole makes its atom's basin swell, and the border between two atoms of one element moves easily. So a species' gain of Bader electrons overstates what the hole draws from the slab, most of all where its atom is bonded to the surface. A bond here is a distance within about 0.4 Å of the sum of two covalent radii.", "scale": "The calculation gives only differences, so each functional is made to match one measured line of each element, which no shift depends on: O 1s at 539.9 eV in H2O gas (as given by Ozaki et al., 2016); N 1s at 405.52 eV in NH3 gas (as given by Jana and Herbert, 2023); Mo 3d5/2 at 227.9 eV from the Fermi level in molybdenum (as given by the X-Ray Data Booklet).", "known_errors": "Our lab check was on faces of metals, clean and with atoms or small molecules. r²SCAN missed 19 measured shifts of the substrate's own top atoms by 0.07 eV on average, or 20% of their mean size (RPBE by 0.06 eV and PBEsol by 0.06 eV), and by 0.1 at most, and had the right sign in 15 of the 15 of 0.2 eV or more. It missed 34 binding energies by 0.20 eV on average, or 0.05% (RPBE by 0.26 eV and PBEsol by 0.27 eV), and by 0.7 at most. In a change of those from one species or surface to another it missed by 0.29 eV, or 23% of the changes' mean size. That met our own marks. On the molecules by which we chose the PAW files, r²SCAN's shifts differed on average from those of all-electron PySCF, whose whole core relaxes, by 0.03 eV for O (2%; 8 molecules; 0.05 eV in the final-state part alone), 0.04 eV for N (1%; 8 molecules; 0.02 eV in the final-state part alone) and 0.17 eV for Mo (3%; 4 molecules; 0.04 eV in the final-state part alone). In tests on Al, Cu or Ru, a line moved by 0.02 eV on average and 0.07 at most with the holes twice as far apart, at the same coverage (6 holes, in PBEsol); by 0.01 eV on average and 0.02 at most with a finer k-mesh (6 holes, in PBEsol); by 0.04 eV on average and 0.14 at most with a cutoff of 600 eV and exact projectors (6 holes, in r²SCAN). At the top of a tall species the holes' distance moved one by 0.11 eV. No thicker slab of a metal was tested. No shift of a surface species from a free molecule was checked against measurements, and such a one also has the error of the face's vacuum level. The lines are for this coverage, and include the field of the species in the other cells. In three PBEsol tests outside metals, a quarter of the coverage moved a line by 0.14 to 0.37 eV, or 14 to 27% of the species' change to the vacuum level. A line also depends on its structure: bonds 0.02 Å shorter moved one molecule's Hf 4f by 0.22 eV.", "substrate": {"about": "Its own lines are of a hole in a supercell of 64 atoms of the bulk crystal, at the slab's calculated lattice. The scales' crystals have lattices of their own, so even a pure metal's line can differ a little from the one that sets its scale.", "binding_energy_eV": {"Mo 3d5/2": {"r²SCAN": 227.9, "RPBE": 227.9, "PBEsol": 227.9}}, "clean_face's_work_function_eV": {"r²SCAN": 4.63, "RPBE": 4.45, "PBEsol": 4.74}, "work_function_with_the_species_in_r²SCAN_eV": 4.88}, "lines": [{"line": "O 1s", "atom": "O1", "which_is": "O in N2O, bonded to N, and to Mo of the surface", "atoms_like_it_with_itself": 1, "bond_lengths_ang": {"N": [1.36], "surface Mo": [2.14]}, "height_over_the_clean_face's_outermost_heavy_atom_ang": 2.1, "binding_energy_eV": {"r²SCAN": 531.0, "RPBE": 531.04, "PBEsol": 531.2}, "shifts": [{"from": "free N2O's O bonded to N", "eV": {"r²SCAN": -6.17, "RPBE": -6.16, "PBEsol": -5.89}, "initial-state_part_in_r²SCAN_eV": -1.27, "final-state_part_in_r²SCAN_eV": -4.9}], "in_r²SCAN": {"bader_charge_without_and_with_the_hole_e": [-0.61, -0.43], "species'_gain_of_bader_electrons_with_the_hole": 0.75, "correction_for_the_hole's_images_already_included_eV": 0.0}}, {"line": "N 1s", "atom": "N2", "which_is": "N in N2O, bonded to O and N, and to 3 Mo of the surface", "atoms_like_it_with_itself": 1, "bond_lengths_ang": {"O": [1.36], "N": [1.41], "surface Mo": [2.0, 2.21, 2.31]}, "height_over_the_clean_face's_outermost_heavy_atom_ang": 1.4, "binding_energy_eV": {"r²SCAN": 400.37, "RPBE": 400.41, "PBEsol": 400.63}, "shifts": [{"from": "free N2O's N bonded to N and O", "eV": {"r²SCAN": -7.59, "RPBE": -7.33, "PBEsol": -7.02}, "initial-state_part_in_r²SCAN_eV": -1.96, "final-state_part_in_r²SCAN_eV": -5.63}], "in_r²SCAN": {"bader_charge_without_and_with_the_hole_e": [-0.34, -0.52], "species'_gain_of_bader_electrons_with_the_hole": 0.87, "correction_for_the_hole's_images_already_included_eV": 0.0}}, {"line": "N 1s", "atom": "N3", "which_is": "N in N2O, bonded to N, and to 3 Mo of the surface", "atoms_like_it_with_itself": 1, "bond_lengths_ang": {"N": [1.41], "surface Mo": [2.06, 2.26, 2.32]}, "height_over_the_clean_face's_outermost_heavy_atom_ang": 1.4, "binding_energy_eV": {"r²SCAN": 397.87, "RPBE": 397.94, "PBEsol": 398.15}, "shifts": [{"from": "free N2O's N bonded to N", "eV": {"r²SCAN": -6.01, "RPBE": -5.88, "PBEsol": -5.58}, "initial-state_part_in_r²SCAN_eV": -0.54, "final-state_part_in_r²SCAN_eV": -5.47}], "in_r²SCAN": {"bader_charge_without_and_with_the_hole_e": [-0.76, -0.81], "species'_gain_of_bader_electrons_with_the_hole": 0.88, "correction_for_the_hole's_images_already_included_eV": 0.0}}, {"line": "Mo 3d5/2", "atom": "Mo4", "which_is": "surface Mo bonded to 10 Mo, and to 2 N of the species", "atoms_like_it_with_itself": 2, "bond_lengths_ang": {"Mo": "2.62 to 3.16", "species N": [2.06, 2.21]}, "height_over_the_clean_face's_outermost_heavy_atom_ang": 0.0, "binding_energy_eV": {"r²SCAN": 227.79, "RPBE": 227.77, "PBEsol": 227.77}, "shifts": [{"from": "the substrate's own line", "eV": {"r²SCAN": -0.11, "RPBE": -0.13, "PBEsol": -0.13}, "initial-state_part_in_r²SCAN_eV": -0.02, "final-state_part_in_r²SCAN_eV": -0.09}], "in_r²SCAN": {"bader_charge_without_and_with_the_hole_e": [0.38, -0.07], "range_of_the_like_atoms'_initial-state_shifts_from_this_one_eV": [0.0, 0.11], "correction_for_the_hole's_images_already_included_eV": 0.0}}, {"line": "Mo 3d5/2", "atom": "Mo5", "which_is": "surface Mo bonded to 10 Mo, and to O and N of the species", "atoms_like_it_with_itself": 1, "bond_lengths_ang": {"Mo": "2.69 to 3.23", "species O": [2.14], "species N": [2.31]}, "height_over_the_clean_face's_outermost_heavy_atom_ang": 0.2, "binding_energy_eV": {"r²SCAN": 228.15, "RPBE": 228.09, "PBEsol": 228.1}, "shifts": [{"from": "the substrate's own line", "eV": {"r²SCAN": 0.25, "RPBE": 0.2, "PBEsol": 0.21}, "initial-state_part_in_r²SCAN_eV": 0.44, "final-state_part_in_r²SCAN_eV": -0.19}], "in_r²SCAN": {"bader_charge_without_and_with_the_hole_e": [0.37, -0.05], "correction_for_the_hole's_images_already_included_eV": 0.0}}, {"line": "Mo 3d5/2", "atom": "Mo6", "which_is": "surface Mo bonded to 10 Mo, and to N of the species", "atoms_like_it_with_itself": 1, "bond_lengths_ang": {"Mo": "2.68 to 3.19", "species N": [2.26]}, "height_over_the_clean_face's_outermost_heavy_atom_ang": 0.1, "binding_energy_eV": {"r²SCAN": 227.95, "RPBE": 227.91, "PBEsol": 227.92}, "shifts": [{"from": "the substrate's own line", "eV": {"r²SCAN": 0.05, "RPBE": 0.02, "PBEsol": 0.03}, "initial-state_part_in_r²SCAN_eV": 0.25, "final-state_part_in_r²SCAN_eV": -0.2}], "in_r²SCAN": {"bader_charge_without_and_with_the_hole_e": [0.23, -0.19], "correction_for_the_hole's_images_already_included_eV": 0.0}}], "agreement_of_the_functionals": {"shifts_whose_sign_they_agree_on": 5, "shifts_whose_sign_they_disagree_on": 0, "other_shifts_within_0.1_eV_of_zero_in_one_or_more": 1, "their_mean_span": "0.23 eV, or 7% of the shifts' mean size"}, "clean_face's_top_atoms'_binding_energies_in_r²SCAN_eV": ["Mo bonded to 10 Mo, 0.0 Å deep: 227.71", "Mo bonded to 14 Mo, 2.1 Å deep: 228.03"], "structure": {"about": "In Å, with z along the outward normal. The atoms with lines are numbered, and the rest of the species and the slab's nearest atoms follow.", "cell_ang": [[10.891, 0.0, 0.0], [-3.63, 10.268, 0.0], [0.0, 0.0, 19.0]], "atoms": ["O1 0.00 0.00 0.00", "N2 0.47 1.01 -0.78", "N3 0.18 2.39 -0.70", "Mo4 -1.13 1.72 -2.14", "Mo5 -0.15 -0.90 -1.94", "Mo6 0.75 4.12 -2.03", "Mo 1.85 1.59 -2.11", "Mo -3.75 1.64 -2.16", "Mo -0.12 2.91 -4.26", "Mo -2.83 -0.94 -2.17", "Mo -1.94 0.32 -4.30", "Mo -2.03 4.27 -2.15", "Mo 0.75 -3.45 -2.13", "Mo -0.12 6.69 -2.13", "Mo 3.50 4.18 -2.17", "Mo 0.77 0.33 -4.26", "Mo 1.68 5.48 -4.27", "Mo 2.68 -1.01 -2.16", "Mo -1.03 -2.23 -4.29", "Mo -2.86 2.92 -4.29", "Mo -1.03 5.48 -4.26", "Mo -1.94 -3.49 -2.15", "Mo 2.61 2.92 -4.31", "Mo 2.57 6.73 -2.14", "Mo 1.67 -2.21 -4.26"]}, "run_times": ["the ground state of a slab in VASP, in PBEsol and then RPBE and then r²SCAN (67 atoms): 3,379 s on 16 vCPUs (AMD EPYC).", "a core hole of a slab in VASP, in PBEsol and then RPBE and then r²SCAN, 6 runs (67 atoms): 2,553 to 3,910 s each on 16 vCPUs (AMD EPYC, Intel Xeon)."]}